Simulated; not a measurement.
{"formula": "Nb2SnC", "space_group": "P6_3/mmc", "property": "relaxed structure and ground state", "method": {"name": "BEEF-vdW", "program": "VASP 6.6.1", "in_general": "The crystal is relaxed with density functional theory in VASP, a plane-wave PAW code, using BEEF-vdW, a nonlocal van der Waals functional that was trained on molecules, solids and surfaces, with spin. DFT starts from a learned potential's guess (PET-MAD or PET-OMat) where that lies near the starting structure, and from the starting structure too where the guess goes far. A few collinear magnetic orders are tried wherever a moment survives, and the relaxation keeps the starting symmetry unless such an order lowers it. All this is at 0 K, for perfectly ordered crystals, without zero-point energy, spin–orbit coupling or a Hubbard U. VASP gives the energies, forces and stresses, and our own optimiser moves the atoms and the cell, with the stress corrected for the finite cutoff."}, "structure": {"cell": {"a": 3.268, "c": 13.941}, "sites": [["Nb", "4f", "1/3", "2/3", 0.582], ["Sn", "2c", "1/3", "2/3", 0.25], ["C", "2a", 0, 0, 0]], "relaxed_in": "BEEF-vdW", "starting_structure": "a calculated one from the Materials Project", "before_relaxation": {"space_group": "P6_3/mmc", "cell": {"a": 3.283, "c": 13.769}, "sites": [["Nb", "4f", "1/3", "2/3", 0.5833], ["Sn", "2c", "1/3", "2/3", 0.25], ["C", "2a", 0, 0, 0]]}}, "values": {"volume_Å3_per_atom": 16.12, "density_g_per_cm3": 8.15, "formation_energy_eV_per_atom": -0.41, "band_gap_eV": 0.0, "magnetic_order": "none"}, "notes_on_the_results": {"notes": ["Relaxed Nb₂SnC: space group P6_3/mmc, 8 atoms in the primitive cell, 16.12 Å³ per atom, 8.15 g/cm³", "Neighbours: Nb has 3 C at 2.21 Å, 9 Nb (3 at 2.96 and 6 at 3.27 Å) and 3 Sn at 3.01 Å. Sn has 6 Nb at 3.01 Å and 6 Sn at 3.27 Å [anticuboctahedron]. C has 6 Nb at 2.21 Å [CNb₆ octahedron, angles 84 to 96°].", "Formation energy: −0.410 eV per atom, from bcc Nb (space group Im-3m), grey Sn (space group Fd-3m) and graphite (space group P6_3/mmc).", "Magnetism: no moments. No lower state came from starting with parallel spins.", "Band gap (BEEF-vdW): none, so it is a metal. The density of states at the Fermi level, averaged over about 0.1 eV, is 0.45 per eV per atom."]}, "run_times": {"this_calculation": ["VASP, BEEF-vdW single point, 4 runs (8 atoms): from 53 s (300 k-points, light settings) to 96 s (432 k-points) on 16 vCPUs (AMD EPYC), summing to 5.2 min.", "The learned potential PET-OMat, finite-difference Hessian to precondition DFT's relaxation, 2 runs (8 atoms): 8 to 11 s each on 4 vCPUs (AMD EPYC).", "VASP, BEEF-vdW relaxation, 2 runs (8 atoms): 3.8 min (432 k-points, 3 steps) and 4.1 min (243 k-points, 4 steps) on 16 vCPUs (AMD EPYC).", "VASP, BEEF-vdW single point with band energies (8 atoms, 432 k-points, bands at 96 k-points): 2.6 min on 16 vCPUs (AMD EPYC).", "Together these used 4.2 vCPU-hours."]}}